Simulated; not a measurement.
{"formula": "La8RuRh3", "space_group": "C222", "property": "relaxed structure and formation energy", "method": {"name": "r²SCAN", "program": "dft", "known_error": "On alloys and other crystals with few anions or none in our tests, it missed measured formation enthalpies by 0.05 eV per atom and volumes by 1.5% on average. Its competing phases and elements may have used any of our builds. Put on one zero, their energies agreed within 0.13 meV per atom in nine of ten, but about one magnetic run in fifty ended in another state."}, "notes": ["A learned potential took the relaxation's first steps, and DFT finished it. No distortion of lower symmetry was looked for, except any that an order of spins or orbitals brings, so the crystal may be unstable against one.", "The hull is built from a list of measured and predicted phases of these elements, in the same method. Most of those were relaxed by a learned potential and then loosely by DFT, which in a few left the potential's cell as it was.", "In our tests the cohesive energies of 22 transition metals missed by 0.4 eV per atom on average, and a compound carries its elements' errors in proportion.", "The states at the Fermi level are averaged over about 0.1 eV.", "A label such as La1 counts that element's sites, in the structure's order.", "The formation energy is relative to double hcp La, hcp Ru and fcc Rh.", "Our list of phases has no other structure of this formula, so none was compared."], "structure": {"cell": {"a": 8.063, "b": 11.92, "c": 8.261}, "sites": [["La", "4g", 0, 0.2352, 0], ["La", "4h", 0, 0.2381, 0.5], ["La", "8l", 0.2429, 0.0082, 0.246], ["Ru", "2a", 0, 0, 0], ["Rh", "2d", 0, 0, 0.5], ["Rh", "4k", 0.25, 0.25, 0.2557]], "relaxed_in": "r²SCAN", "before_relaxation": {"source": "a calculated one from the Alexandria database", "space_group": "C222", "cell": {"a": 8.089, "b": 11.865, "c": 8.279}, "sites": [["La", "4g", 0, 0.238, 0], ["La", "4h", 0, 0.2407, 0.5], ["La", "8l", 0.2423, 0.0063, 0.2459], ["Ru", "2a", 0, 0, 0], ["Rh", "2d", 0, 0, 0.5], ["Rh", "4k", 0.25, 0.25, 0.2544]]}}, "values": {"formation_energy_eV_per_atom": -0.509, "energy_above_hull_meV_per_atom": 32, "cohesive_energy_eV_per_atom": 5.01, "band_gap_eV": 0.0, "states_at_fermi_level_per_eV_per_atom": 0.82, "unenhanced_sommerfeld_coefficient_mJ_per_K2_per_mol_of_atoms": 1.94, "density_g_per_cm3": 6.36, "volume_Å3_per_atom": 33.08, "magnetic_order": "none", "dimensions_of_bonding": 3, "is_polar": false, "nearest_neighbours_Å": {"La–Ru": 2.8, "La–Rh": 2.84}, "neighbours": {"La1": "1 Ru at 2.80 Å and 2 Rh at 2.92 Å", "La2": "3 Rh (1 at 2.84 and 2 at 2.86 Å)", "La3": "1 Ru at 2.82 Å and 2 Rh at 2.87 and 2.88 Å", "Ru": "6 La (2 at 2.80 and 4 at 2.82 Å) [octahedron]", "Rh1": "6 La (2 at 2.84 and 4 at 2.87 Å) [octahedron, angles 86 to 94°]", "Rh2": "6 La (2 at 2.86, 2 at 2.88 and 2 at 2.92 Å) [octahedron, angles 85 to 95°]"}, "shortest_distances_of_other_pairs_Å": {"La–La": 3.91}, "lowest_mixture_of_other_formulas": [{"formula": "La7Rh3", "space_group": "P6_3mc", "share_of_atoms": 0.417, "formation_energy_eV_per_atom": -0.572, "structure_is_from": "the Materials Project"}, {"formula": "La5Rh3", "space_group": "P-1", "share_of_atoms": 0.333, "formation_energy_eV_per_atom": -0.67, "structure_is_from": "Alexandria"}, {"formula": "La2Ru", "space_group": "Pnma", "share_of_atoms": 0.25, "formation_energy_eV_per_atom": -0.319, "structure_is_from": "OQMD"}], "energy_above_that_mixture_meV_per_atom": 32}, "notes_on_the_results": {"notes": ["No lower state came from starting with parallel or opposed spins."]}, "run_times": {"relaxation_and_ground_state": ["The learned potential PET-MAD, first guess at the structure, which DFT may not use (12 atoms): 15 s on 4 vCPUs (AMD EPYC).", "r²SCAN single point, 16 runs (12 atoms): from 26 s (96 k-points, light settings) to 3.2 min (96 k-points, spin-polarised, light settings) on 4 vCPUs (AMD EPYC), summing to 30 min.", "r²SCAN single point, 4 runs (12 atoms): from 22 s (240 k-points) to 44 s (96 k-points, spin-polarised, light settings) on 16 vCPUs (AMD EPYC), summing to 2.0 min.", "r²SCAN relaxation (12 atoms, 128 k-points, 5 steps): 29 s on 16 vCPUs (AMD EPYC).", "r²SCAN single point with band energies (12 atoms, 128 k-points, bands at 103 k-points): 64 s on 16 vCPUs (AMD EPYC).", "Together these used 2.9 vCPU-hours."]}}